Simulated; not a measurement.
{"formula": "MnPt3Ga", "space_group": "C2/c", "property": "orbital make-up of the electronic states", "method": {"name": "r²SCAN, with Löwdin's projections of the states", "program": "our DFT code", "known_error": "In our tests on 61 crystals, our DFT code and VASP agreed within 0.05 eV on a centre and 1 point on a share nine times in ten, but another choice of orbitals often changes a share by 10 to 60% of itself, and typically moves a centre by 0.1 eV, or by 0.3 for an early metal's d and 0.7 for a metal's p."}, "notes": ["Our DFT code projects the states on free atoms' orbitals, made orthogonal by Löwdin's method, and our own script averages over energy, so counts and shares are approximate.", "A shell's centre is the mean energy of the middle 80% of its filled states, over all its element's atoms, and its marks are the means around their 10% and 90% points. Its count includes its share of the bonds, so a formally empty shell has one too.", "Energies are from the Fermi level, and states are counted down to −12 eV, or −17 for Ga 4s and Ga 4p. A shell may have gaps between its marks, so its centre is a mean and needn't be a level. Weight in a distant band can pull a mark far out, and the centre too.", "Densities of states are of both spins, and are converged to about 5%, except beside narrow peaks and in dips. Those at the Fermi level are averaged over about 0.1 eV, so beside a steep edge they take in its tail.", "The rest of the states lies in shells that aren't named, such as most elements' outer s, or in no orbital, as between the atoms. Most metals' empty p shells aren't projected on, so their neighbours' counts and shares take in part of that weight.", "These states are calculated without spin–orbit coupling, which would split Pt 5d.", "The remaining notes are on the crystal's structure and ground state.", "A non-collinear magnetic order, of which none was calculated, may be lower.", "r²SCAN can give a metal moments that are too large, or that the real one lacks, and can choose the wrong order."], "caution": "The crystal's structure or ground state is in some doubt; see the notes after the results.", "structure": {"cell": {"a": 4.52, "b": 14.922, "c": 4.524, "beta": 102.95}, "sites": [["Mn", "4e", 0, 0.1487, 0.25], ["Pt", "4e", 0, 0.5601, 0.25], ["Pt", "4e", 0, 0.7502, 0.25], ["Pt", "4e", 0, 0.941, 0.25], ["Ga", "4e", 0, 0.3539, 0.25]], "relaxed_in": "r²SCAN", "starting_structure": "a calculated one from the Alexandria database"}, "values": {"filled_shells": {"Mn 3d": {"electrons_per_atom": 5.5, "centre_eV": -3.17, "lower_mark_eV": -5.3, "upper_mark_eV": -1.2}, "Pt 5d": {"electrons_per_atom": 9.0, "centre_eV": -3.46, "lower_mark_eV": -5.8, "upper_mark_eV": -1.2}, "Ga 4s": {"electrons_per_atom": 1.2, "centre_eV": -7.67, "lower_mark_eV": -9.8, "upper_mark_eV": -1.9}, "Ga 4p": {"electrons_per_atom": 2.4, "centre_eV": -4.62, "lower_mark_eV": -7.3, "upper_mark_eV": -1.1}}, "states_at_the_fermi_level_per_eV_per_atom": 0.35, "mean_states_per_eV_per_atom_in_ranges_from_the_fermi_level": {"−1.5 to 0 eV": 0.69, "−0.3 to 0 eV": 0.45, "0 to 0.3 eV": 0.3, "0 to 1.5 eV": 0.36}, "shares_at_the_fermi_level_percent": {"Pt 5d": 54, "Ga 4p": 14, "Mn 3d": 13, "Ga 4s": 4, "the rest": 16}, "states_at_the_fermi_level_per_eV_per_atom_of_its_element": {"Mn 3d": 0.22, "Pt 5d": 0.31, "Ga 4s": 0.066, "Ga 4p": 0.25}}, "ground_state": {"method": "r²SCAN", "program": "our DFT code", "energy_above_hull_meV_per_atom": 69, "magnetic_order": "antiferromagnetic"}, "notes_on_the_results": {"notes": ["Within 1.5 eV of the Fermi level the density of states, per eV and atom and averaged over about 0.1 eV, is highest (1.06) at the lower end of that range. Within 1.5 eV of the Fermi level it is lowest (0.28) at +0.50 eV.", "The remaining notes are on the crystal's structure and ground state.", "In its magnetic order, a distortion strains the crystal by up to 0.5% and shifts atoms by up to 0.01 Å, which is averaged out in the structure that is given."]}, "run_times": {"this_property": ["Our DFT code, r²SCAN single point with density of states (20 atoms, 175 k-points, 1,080-point k-mesh for the density of states, spin-polarised): 8.0 min on 16 vCPUs (Intel Xeon)."]}}